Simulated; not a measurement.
{"series": "Loss of SH from M(SH)2 as a radical, in the gas", "what_changes": "the central atom, M", "about": "These values are gathered from the members' own records, and the series may have further members that aren't given here. A pair of members is compared in the methods that have both. The methods disagree on it if two put it in opposite orders, each by more than any stated margin, and it's otherwise too close to tell if one is within that margin. Signs are counted likewise. A percentage is null where the mean size is within the margin. Agreement between methods doesn't show that they're right.", "quantities": [{"quantity": "the reaction's enthalpy at 298 K, in kJ/mol", "methods_and_checks": ["Single points, in Gaussian bases, on PBE0-D3(BJ) structures, with shared vibrational and spin–orbit terms. CCSD(T) is in a triple-zeta basis, with MP2's correction to quadruple zeta. A member may never have been made. The check that follows covers only the members that are marked as within it. On 36 measured main-group bond enthalpies (nearly all to H, halogens or alkyls, and none of them to Ga or In), ωB97M-V is off by a mean of 10 kJ/mol (3.1%), and passes the marks that were set beforehand."], "members": [{"member": "Mg(SH)2", "ωB97M-V": 353.2, "PBE0-D3(BJ)": 335.7, "r²SCAN-D4": 336.7, "ωB97M(2)": 338.7, "CCSD(T)": 345.4}, {"member": "Zn(SH)2", "ωB97M-V": 351.3, "PBE0-D3(BJ)": 343.6, "r²SCAN-D4": 344.5, "ωB97M(2)": 353.1, "CCSD(T)": 356.4}, {"member": "Se(SH)2", "ωB97M-V": 213.5, "PBE0-D3(BJ)": 218.1, "r²SCAN-D4": 211.2, "ωB97M(2)": 216.5, "CCSD(T)": 209.5}, {"member": "Te(SH)2", "ωB97M-V": 214.7, "PBE0-D3(BJ)": 221.0, "r²SCAN-D4": 214.1, "ωB97M(2)": 218.9, "CCSD(T)": 213.0}], "agreement": {"margin": 4.0, "all methods": {"on_each_member's_sign": {"agree": 4, "disagree": 0}, "on_each_pair's_order": {"agree": 4, "disagree": 0, "too_close_to_tell": 2}}, "PBE0-D3(BJ) against ωB97M-V": {"on_each_member's_sign": {"agree": 4, "disagree": 0}, "on_each_pair's_order": {"agree": 4, "disagree": 0, "too_close_to_tell": 2}, "mean_difference": -3.57, "mean_absolute_difference_as_percent_of_the_mean_size": 3.2, "mean_absolute_difference_in_changes_between_members_as_percent_of_their_mean_size": 15.1}, "r²SCAN-D4 against ωB97M-V": {"on_each_member's_sign": {"agree": 4, "disagree": 0}, "on_each_pair's_order": {"agree": 4, "disagree": 0, "too_close_to_tell": 2}, "mean_difference": -6.55, "mean_absolute_difference_as_percent_of_the_mean_size": 2.3, "mean_absolute_difference_in_changes_between_members_as_percent_of_their_mean_size": 9.4}, "ωB97M(2) against ωB97M-V": {"on_each_member's_sign": {"agree": 4, "disagree": 0}, "on_each_pair's_order": {"agree": 4, "disagree": 0, "too_close_to_tell": 2}, "mean_difference": -1.37, "mean_absolute_difference_as_percent_of_the_mean_size": 2.1, "mean_absolute_difference_in_changes_between_members_as_percent_of_their_mean_size": 10.3}, "CCSD(T) against ωB97M-V": {"on_each_member's_sign": {"agree": 4, "disagree": 0}, "on_each_pair's_order": {"agree": 4, "disagree": 0, "too_close_to_tell": 2}, "mean_difference": -2.1, "mean_absolute_difference_as_percent_of_the_mean_size": 1.6, "mean_absolute_difference_in_changes_between_members_as_percent_of_their_mean_size": 7.4}}}, {"quantity": "the length of the bond that breaks, in Å", "methods_and_checks": ["Relaxed in PBE0-D3(BJ), in the DFT code. On 33 measured gas-phase bond lengths, PBE0-D3(BJ) is off by a mean of 0.009 Å (0.5%), and passes the marks that were set beforehand."], "members": [{"member": "Mg(SH)2", "PBE0-D3(BJ)": 2.284}, {"member": "Zn(SH)2", "PBE0-D3(BJ)": 2.144}, {"member": "Se(SH)2", "PBE0-D3(BJ)": 2.189}, {"member": "Te(SH)2", "PBE0-D3(BJ)": 2.376}]}]}